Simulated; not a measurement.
{"formula": "HfOS", "space_group": "P2_13", "property": "Seebeck coefficient against doping and temperature", "of": {"carriers": "holes"}, "method": {"name": "Boltzmann equation at a constant relaxation time, on HSE06's bands with spin–orbit coupling, as our own script fitted them to its levels and r²SCAN's", "program": "The DFT code and BoltzTraP2 26.3.1"}, "notes": ["BoltzTraP2 interpolated the bands from 58 k-points that symmetry leaves distinct, and misses further points near the edges by about 4 meV.", "Each mass is that of one parabolic band with as many holes and the same conductivity or Seebeck coefficient.", "While one sign of carrier conducts, the coefficient depends on how the relaxation time changes with energy, and not on its length. The second set of values has scattering in proportion to the density of states, which in doped crystals missed measurements by more, nearly always falling short, and sometimes had the wrong sign.", "Doping only moves the Fermi level in the static crystal's bands, which is crude at 10²¹ per cm³. Phonon drag and polarons are left out, and whether the crystal can be so doped or so heated isn't calculated.", "The remaining notes are on the crystal's structure and ground state.", "The gap in r²SCAN is typically 20 to 30% too narrow, by our tests.", "With spin–orbit coupling a gap in r²SCAN is usually too narrow, so it needn't be nearer the real one than the gap without."], "caution": "Some of these results are doubtful; see the notes after them.", "values": {"net_doping_per_cm3": [1e+18, 1e+19, 1e+20, 1e+21], "seebeck_coefficient_microvolt_per_K": {"300 K": [541, 344, 161, 52], "600 K": [639, 442, 250, 104], "900 K": [704, 506, 312, 145]}, "seebeck_coefficient_with_scattering_by_density_of_states_microvolt_per_K": {"300 K": [486, 290, 114, 13], "600 K": [575, 377, 186, 40], "900 K": [629, 431, 237, 70]}, "conductivity_over_relaxation_time_1e18_per_ohm_m_s": {"300 K": [0.026, 0.26, 2.5, 19], "600 K": [0.023, 0.23, 2.2, 18], "900 K": [0.02, 0.2, 2.0, 17]}, "fermi_level_below_the_valence_band_top_eV": {"300 K": [-0.1, -0.04, 0.04, 0.21], "600 K": [-0.26, -0.14, -0.01, 0.19], "900 K": [-0.44, -0.26, -0.08, 0.16]}, "conductivity_mass_in_electron_masses": {"300 K": [1.1, 1.1, 1.1, 1.5], "600 K": [1.2, 1.2, 1.3, 1.5], "900 K": [1.4, 1.4, 1.4, 1.7]}, "seebeck_mass_in_electron_masses": {"300 K": [1.4, 1.4, 1.5, 1.8], "600 K": [1.5, 1.6, 1.6, 1.9], "900 K": [1.7, 1.7, 1.7, 1.9]}, "highest_power_factor_over_relaxation_time_1e10_W_per_m_K2_s": {"300 K": 6.6, "600 K": 20, "900 K": 36}, "doping_at_that_power_factor_per_cm3": {"300 K": 1e+20, "600 K": 1e+21, "900 K": 1e+21}, "seebeck_coefficient_at_that_power_factor_microvolt_per_K": {"300 K": 138, "600 K": 104, "900 K": 145}, "gap_of_these_bands_eV": 3.89}, "structure": {"cell": {"a": 5.681}, "sites": [["Hf", "4a", 0.32, 0.32, 0.32], ["O", "4a", 0.9048, 0.9048, 0.9048], ["S", "4a", 0.5812, 0.5812, 0.5812]], "relaxed_in": "r²SCAN", "starting_structure": "a calculated one from the Materials Project"}, "ground_state": {"method": "r²SCAN", "program": "dft", "energy_above_hull_meV_per_atom": 0, "magnetic_order": "none"}, "notes_on_the_results": {"notes": ["The bands are r²SCAN's, corrected by a fit to HSE06's own levels at 34 k-points. Near the edges the fit misses a point that is left out of it by about 3 meV, on average.", "The bands have a gap of 3.89 eV, against a gap of 3.18 eV in r²SCAN with spin–orbit coupling.", "Within 0.3 eV of their top, the valence bands have maxima at Γ (one valley, shared by 2 bands) and at Γ (one valley, 0.24 eV lower).", "The highest power factor is sought among the dopings of 10¹⁷ to 10²¹ per cm³ that give the coefficient the carriers' own sign, and leave the Fermi level within 0.5 eV of the gap. At 600 and 900 K it is still rising at one of those limits.", "The remaining notes are on the crystal's structure and ground state.", "Learned potentials relaxed some other structures of this formula and put them higher, and DFT didn't calculate them, so one may still be lower."], "on_the_method": {"known_error": "In our only tests with gaps over 1 eV in r²SCAN, on three oxides and TiCoSb, whose gaps reach 2.2 eV, it fell short of all 14 measured coefficients, typically by a third."}}, "run_times": {"this_property": ["r²SCAN+SOC single point with band energies, 2 runs (12 atoms, 54 k-points): 12 s (bands at 22 k-points) and 42 s (bands at 72 k-points) on 16 vCPUs (AMD EPYC).", "r²SCAN+SOC single point with band energies, 2 runs (12 atoms, 54 k-points, bands at 4 k-points): 20 to 28 s each on 4 vCPUs (AMD EPYC).", "Gaussian-process model of a hybrid's correction to the bands, 3 runs: 1 to 2 s each on 4 vCPUs (AMD EPYC), summing to 4 s.", "HSE06+SOC single point with band energies, 3 runs (12 atoms, 3×3×3 k-mesh, light settings): from 2.6 min (bands at 9 k-points) to 3.6 min (bands at 12 k-points) on 16 vCPUs (AMD EPYC), summing to 9.3 min.", "BoltzTraP2, band interpolation and Boltzmann transport (12 atoms, 18 bands, 58 irreducible k-points): 8 s on 4 vCPUs (AMD EPYC).", "BoltzTraP2, band interpolation and search for valleys (12 atoms, 18 bands, 58 irreducible k-points): 3 s on 4 vCPUs (AMD EPYC).", "Together these used 2.8 vCPU-hours."]}}